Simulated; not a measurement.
{"formula": "CuRu2O6", "space_group": "P321", "property": "magnetic ground state among collinear orders", "method": {"name": "r²SCAN", "program": "dft", "known_error": "On oxides and halides that come out as metals without a U in our tests, it told rightly whether a magnet has a net moment or is an antiferromagnet in 25 of 44, and gave moments to 32 of 38 that have no magnetic order. Its competing phases and elements may have used any of our builds. Put on one zero, their energies agreed within 0.13 meV per atom in nine of ten, but about one magnetic run in fifty ended in another state."}, "notes": ["The moments are spins alone, and a site's is that within a sphere whose radius is about 0.4 of its atom's shortest bond. That holds only a third to three quarters of a 4d or 5d ion's spin.", "A label such as Cu1 counts that element's sites, in the structure's order.", "r²SCAN binds monovalent Cu in oxides too weakly against divalent Cu and the metal, by about 0.1 eV for each Cu atom in our test against measurement. So it makes Cu₂O unstable against CuO and Cu, though the real one is stable.", "Without a U, r²SCAN can turn an insulating oxide or halide with moments into a metal.", "r²SCAN can give a metal moments that are too large, or that the real one lacks, and can choose the wrong order."], "caution": "Some of these results are doubtful; see the notes after them.", "structure": {"cell": {"a": 8.497, "c": 4.313}, "sites": [["Cu", "1a", 0, 0, 0], ["Cu", "2d", "1/3", "2/3", 0.4968], ["Ru", "3e", 0.3476, 0, 0], ["Ru", "3f", 0.6822, 0, 0.5], ["O", "6g", 0.1063, 0.5647, 0.2502], ["O", "6g", 0.1083, 0.2259, 0.2404], ["O", "6g", 0.2154, 0.4383, 0.7398]], "relaxed_in": "r²SCAN", "starting_structure": "a calculated one from the Alexandria database"}, "values": {"magnetic_order": "ferrimagnetic", "kind_of_order_is_decided_in_this_method": false, "net_moment_μB_per_formula_unit": 1.06, "magnetisation_T": 0.14, "site_moments_μB": {"Cu1": 0.7, "Cu2": 0.68, "Ru1": 0.92, "Ru2": -0.98, "O1": 0.15, "O2": 0.03, "O3": 0.04}, "spin_polarisation_at_fermi_level_percent": -48, "list_of_orders": [{"order": "the ground state's order (spins opposed in all of the Cu2–Ru2 pairs at 2.90 Å, none of the Cu1–Ru1 pairs at 2.95 Å, all of the Cu1–Ru2 pairs at 3.46 Å and all of the Ru1–Ru2 pairs at 3.56 Å)", "energy_meV_per_magnetic_atom": -6.3}, {"order": "spins opposed in half of the Cu2–Ru2 pairs at 2.90 Å, none of the Cu1–Ru1 pairs at 2.95 Å, all of the Cu1–Ru2 pairs at 3.46 Å and all of the Ru1–Ru2 pairs at 3.56 Å", "energy_meV_per_magnetic_atom": -4.8}, {"order": "spins opposed in half of the Cu2–Ru2 pairs at 2.90 Å, all of the Cu1–Ru1 pairs at 2.95 Å, none of the Cu1–Ru2 pairs at 3.46 Å and all of the Ru1–Ru2 pairs at 3.56 Å", "energy_meV_per_magnetic_atom": -0.2}, {"order": "spins opposed in none of the Cu2–Ru2 pairs at 2.90 Å, all of the Cu1–Ru1 pairs at 2.95 Å, none of the Cu1–Ru2 pairs at 3.46 Å and all of the Ru1–Ru2 pairs at 3.56 Å", "energy_meV_per_magnetic_atom": 0}, {"order": "Cu opposed to Ru (spins opposed in all of the Cu2–Ru2 pairs at 2.90 Å, all of the Cu1–Ru1 pairs at 2.95 Å, all of the Cu1–Ru2 pairs at 3.46 Å and none of the Ru1–Ru2 pairs at 3.56 Å) (0.5 μB on Cu and 0.5 μB on Ru)", "energy_meV_per_magnetic_atom": 36}]}, "ground_state": {"method": "r²SCAN", "program": "dft", "energy_above_hull_meV_per_atom": 23}, "notes_on_the_results": {"notes": ["By their coarse meshes of k-points, the list's energies can be several meV off.", "The polarisation is averaged over about 0.1 eV, and is negative since it favours the minority spin.", "The crystal lies 23 meV per atom above another structure of this formula, one built by analogy with a form of MgRu₂O₆, in space group P4_2/mnm.", "The magnetic order is undecided, since the lowest states are too close to rank with confidence. One of them has opposed spins and no net moment, and the values are for another. Spins are opposed in all of the Cu2–Ru2 pairs at 2.90 Å and in none of the Cu1–Ru1 pairs at 2.95 Å.", "This is the lowest state found from 62 collinear starts. The list's distances and energies, per Cu or Ru atom, are from rougher runs with fewer k-points, on the structure relaxed from parallel spins. With the two compared states relaxed and with the full k-points, this state lies 12.1 meV per Cu or Ru atom below the state that parallel spins led to. Some spins of a parallel start turned over by themselves, so there is no relaxed parallel state to compare with. The list leaves out further states, from −0.2 up.", "The ground state leaves out spin–orbit coupling, which is strong on Ru, and can change or remove the moments, and with them the order and any gap."]}}